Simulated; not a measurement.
{"formula": "Cs8In2O7", "space_group": "P2_1/c", "property": "orbital make-up of the electronic states", "method": {"name": "r²SCAN+rVV10, with Löwdin's projections of the states", "program": "our DFT code", "known_error": "In our tests on 61 crystals, our DFT code and VASP agreed within 0.05 eV on a centre and 1 point on a share nine times in ten, but another choice of orbitals often changes a share by 10 to 60% of itself, and typically moves a centre by 0.1 eV, or by 0.3 for an early metal's d and 0.7 for a metal's p."}, "notes": ["Our DFT code projects the states on free atoms' orbitals, made orthogonal by Löwdin's method, and our own script averages over energy, so counts and shares are approximate.", "A shell's centre is the mean energy of the middle 80% of its filled states, over all its element's atoms, and its marks are the means around their 10% and 90% points. Its count includes its share of the bonds, so a formally empty shell has one too.", "What a shell has below the lowest energy that is counted, as in the 2s bands of N, O and F, is left out, so its count can be short.", "Energies are from the valence-band top, and states are counted down to −12 eV, or −17 for Cs 5p and In 5s. A shell may have gaps between its marks, so its centre is a mean and needn't be a level. Weight in a distant band can pull a mark far out, and the centre too.", "The shares of the highest filled and the lowest empty state are means over any states that are degenerate with them. Those within 0.3 eV can differ, since a flatter band nearby can outweigh that state.", "The empty d shell of Cs isn't projected on, so the other atoms' shares take in part of that weight.", "These states are calculated without spin–orbit coupling, which would split Cs 5p and In 5p.", "The remaining notes are on the crystal's structure and ground state.", "The gap in r²SCAN+rVV10 is typically 20 to 30% too narrow, by our tests."], "caution": "Some of these results are doubtful; see the notes after them.", "structure": {"cell": {"a": 7.427, "b": 18.673, "c": 7.204, "beta": 118.91}, "sites": [["Cs", "4e", 0.2201, 0.1932, 0.4563], ["Cs", "4e", 0.2334, 0.504, 0.9674], ["Cs", "4e", 0.2436, 0.7085, 0.9635], ["Cs", "4e", 0.36, 0.085, 0.0085], ["In", "4e", 0.1471, 0.5979, 0.5012], ["O", "2a", 0, 0, 0], ["O", "4e", 0.0406, 0.1781, 0.9856], ["O", "4e", 0.1579, 0.6077, 0.2211], ["O", "4e", 0.4325, 0.5986, 0.7678]], "relaxed_in": "r²SCAN+rVV10", "starting_structure": "a calculated one from the Materials Project"}, "values": {"filled_shells": {"Cs 5p": {"electrons_per_atom": 5.9, "centre_eV": -7.93, "lower_mark_eV": -8.7, "upper_mark_eV": -7.2}, "In 5s": {"electrons_per_atom": 0.7, "centre_eV": -5.12, "lower_mark_eV": -16.3, "upper_mark_eV": -3.0}, "In 5p": {"electrons_per_atom": 0.9, "centre_eV": -1.95, "lower_mark_eV": -6.9, "upper_mark_eV": -1.0}, "O 2p": {"electrons_per_atom": 5.2, "centre_eV": -0.71, "lower_mark_eV": -2.5, "upper_mark_eV": -0.1}}, "shares_within_0.3_eV_of_the_valence_band_top_percent": {"O 2p": 92, "the rest": 8}, "shares_within_0.3_eV_of_the_conduction_band_bottom_percent": {"O 2p": 7, "In 5s": 2, "the rest": 91}, "shares_of_the_highest_filled_state_percent": {"O 2p": 92, "the rest": 8}, "shares_of_the_lowest_empty_state_percent": {"O 2p": 5, "In 5s": 2, "the rest": 93}}, "ground_state": {"method": "r²SCAN+rVV10", "program": "our DFT code", "energy_above_hull_meV_per_atom": 0, "magnetic_order": "none"}, "notes_on_the_results": {"notes": ["The highest energy at which Cs 5p holds most of the states is −6.87 eV, and the next band begins 2.55 eV above that.", "The rest of the states lies in shells that aren't named, such as most elements' outer s, or in no orbital, as between the atoms. At the conduction-band bottom it is so large that the named shells are a poor description. Most metals' empty p shells aren't projected on, so their neighbours' counts and shares take in part of that weight."]}, "run_times": {"this_property": ["Our DFT code, r²SCAN+rVV10 single point with density of states (34 atoms, 48 k-points, 243-point k-mesh for the density of states): 2.9 min on 16 vCPUs (AMD EPYC)."]}}